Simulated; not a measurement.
{"formula": "MgNiP2O7", "space_group": "P-1", "property": "band gap", "method": {"name": "HSE06, without phonons or spin–orbit coupling", "program": "dft", "known_error": "In our tests on 44 magnetic insulators of 3d metals, HSE06 missed the measured gap, mostly an edge of absorption, by 0.7 eV on average, and was usually too wide."}, "notes": ["Whether the gap is direct is judged in the zone of the magnetic cell, which is twice as large as the crystal's primitive cell and folds its bands.", "Excitations within a partly filled d shell can absorb light far below this gap.", "The remaining notes are on the crystal's structure and ground state.", "r²SCAN+U can choose the wrong magnetic order, or give one to a crystal that really has none."], "structure": {"cell": {"a": 5.445, "b": 6.357, "c": 7.289, "alpha": 82.38, "beta": 87.24, "gamma": 71.73}, "sites": [["Mg", "2i", 0.1711, 0.3433, 0.3471], ["Ni", "2i", 0.2419, 0.836, 0.7997], ["P", "2i", 0.2659, 0.8039, 0.3869], ["P", "2i", 0.3126, 0.3131, 0.9065], ["O", "2i", 0.1031, 0.649, 0.431], ["O", "2i", 0.1087, 0.0459, 0.3268], ["O", "2i", 0.1433, 0.5466, 0.8293], ["O", "2i", 0.2009, 0.1301, 0.8843], ["O", "2i", 0.3977, 0.31, 0.1039], ["O", "2i", 0.4236, 0.7215, 0.2087], ["O", "2i", 0.447, 0.7862, 0.5465]], "relaxed_in": "r²SCAN+U (U = 2.4 eV on Ni)", "starting_structure": "a calculated one from the Alexandria database"}, "values": {"band_gap_eV": 5.1, "gap_type": "indirect, but nearly direct", "least_direct_gap_eV": 5.11, "sizes_of_the_largest_moments_within_atomic_spheres_μB": {"Ni": 1.73}}, "ground_state": {"method": "r²SCAN+U", "program": "dft", "energy_above_hull_meV_per_atom": 4, "band_gap_eV": 3.84, "magnetic_order": "antiferromagnetic"}, "run_times": {"this_property": ["HSE06 single point with band energies (44 atoms, 12 k-points, bands at 5 k-points, spin-polarised): 78 s on 16 vCPUs (AMD EPYC)."]}}